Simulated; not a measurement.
{"formula": "YbNi2Ge2", "space_group": "I4/mmm", "property": "relaxed structure and formation energy", "method": {"name": "r²SCAN", "program": "dft", "known_error": "On alloys and other crystals with few anions or none in our tests, it missed measured formation enthalpies by 0.05 eV per atom and volumes by 1.5% on average."}, "notes": ["A learned potential took the relaxation's first steps, and DFT finished it. No distortion of lower symmetry was looked for, except any that an order of spins or orbitals brings, so the crystal may be unstable against one.", "The values with spin–orbit coupling rest on a further run, with no atom moved. All the others leave it out.", "The hull is built from a list of measured and predicted phases of these elements, in the same method. Most of those were relaxed by a learned potential and then loosely by DFT, which in a few left the potential's cell as it was.", "In our tests the cohesive energies of 22 transition metals missed by 0.4 eV per atom on average, and a compound carries its elements' errors in proportion.", "The states at the Fermi level are averaged over about 0.1 eV.", "The formation energy is relative to fcc Yb, ferromagnetic fcc Ni and diamond Ge.", "Our list of phases has no other structure of this formula, so none was compared.", "r²SCAN binds trivalent Yb too weakly, by about 0.6 eV for each Yb atom beyond its usual error, and divalent YbCl₂ by 0.4, in our tests against measurement. It also puts Yb's filled 4f levels too high, which narrows the gap of a compound of divalent Yb or closes it.", "This is the lowest state found from six collinear starts."], "caution": "Some of these results are doubtful; see the notes after them.", "values": {"formation_energy_eV_per_atom": -0.629, "energy_above_hull_meV_per_atom": 0, "cohesive_energy_eV_per_atom": 4.45, "band_gap_eV": 0.0, "states_at_fermi_level_per_eV_per_atom": 0.87, "unenhanced_sommerfeld_coefficient_mJ_per_K2_per_mol_of_atoms": 2.05, "density_g_per_cm3": 9.1, "volume_Å3_per_atom": 15.91, "magnetic_order": "none", "formation_energy_with_spin_orbit_eV_per_atom": -0.638, "band_gap_with_spin_orbit_eV": 0.0, "states_at_fermi_level_with_spin_orbit_per_eV_per_atom": 1.34, "dimensions_of_bonding": 3, "is_polar": false, "nearest_neighbours_Å": {"Ni–Ge": 2.33, "Yb–Ge": 3.11}, "neighbours": {"Yb": "8 Ge at 3.11 Å and 8 Ni at 3.18 Å [2 more Ge at 3.66 Å]", "Ni": "4 Ge at 2.33 Å, 4 Ni at 2.84 Å and 4 Yb at 3.18 Å", "Ge": "4 Ni at 2.33 Å, 1 Ge at 2.55 Å and 4 Yb at 3.11 Å [1 more Yb at 3.66 Å]"}, "lowest_mixture_of_other_formulas": [{"formula": "YbNi3Ge2", "space_group": "C2/m", "share_of_atoms": 0.6, "formation_energy_eV_per_atom": -0.55, "structure_is_by_analogy": true}, {"formula": "YbNiGe2", "space_group": "Cmcm", "share_of_atoms": 0.4, "formation_energy_eV_per_atom": -0.655, "structure_is_by_analogy": true}], "energy_above_that_mixture_meV_per_atom": -36}, "measured": ["Measurements find no magnetic order (quoted by Miyake et al., arXiv:1708.01047, 2017).", "The measured valence of the f ion is 2.86, at 18 K, by resonant x-ray emission spectroscopy, on a single crystal (Yamaoka et al., Physical Review B, 2010).", "The measured effective moment of the f ion is 4.5 μB, along a, from a Curie–Weiss fit, on a single crystal (Miyake et al., arXiv:1708.01047, 2017).", "The measured effective moment of the f ion is 4.6 μB, along c, from a Curie–Weiss fit, on a single crystal (Miyake et al., arXiv:1708.01047, 2017).", "The measured Sommerfeld coefficient is 136 mJ/K² per mole of formula units (quoted by Miyake et al., arXiv:1708.01047, 2017).", "Measured: Sommerfeld coefficient 27.2 mJ/(K² mol of atoms)."], "structure": {"cell": {"a": 4.012, "c": 9.882}, "sites": [["Yb", "2a", 0, 0, 0], ["Ni", "4d", 0, 0.5, 0.25], ["Ge", "4e", 0, 0, 0.3709]], "relaxed_in": "r²SCAN", "before_relaxation": {"source": "a calculated one from the Materials Project", "space_group": "I4/mmm", "cell": {"a": 4.04, "c": 9.926}, "sites": [["Yb", "2a", 0, 0, 0], ["Ni", "4d", 0, 0.5, 0.25], ["Ge", "4e", 0, 0, 0.3713]]}}, "notes_on_the_results": {"notes": ["The relaxed crystal is itself among the listed phases, one from the Materials Project, and the Materials Project or the COD lists a sample in its space group.", "Spin–orbit coupling's change in the states at the Fermi level is so large that it may come from a sharp peak in the density of states, and is then unreliable."]}, "run_times": {"relaxation_and_ground_state": ["The learned potential PET-OMat, first guess at the structure, which DFT may not use (5 atoms): 10 s on 4 vCPUs (AMD EPYC).", "r²SCAN single point, 16 runs: from 8 s (5 atoms, 392 k-points, light settings) to 6.5 min (10 atoms, 196 k-points, spin-polarised, light settings) on 4 vCPUs (AMD EPYC), summing to 23 min.", "r²SCAN single point, 3 runs (10 atoms, spin-polarised): from 52 s (576 k-points) to 2.1 min (288 k-points, light settings) on 16 vCPUs (AMD EPYC), summing to 4.0 min.", "r²SCAN relaxation, 4 runs (5 atoms): from 42 s (1,152 k-points, 4 steps) to 5.0 min (512 k-points, spin-polarised, 6 steps) on 4 vCPUs (AMD EPYC), summing to 9.8 min.", "r²SCAN relaxation (10 atoms, 576 k-points, 4 steps): 51 s on 16 vCPUs (AMD EPYC).", "r²SCAN single point with band energies (5 atoms, 576 k-points, bands at 284 k-points): 20 s on 4 vCPUs (AMD EPYC).", "r²SCAN single point with density of states (5 atoms, 243 k-points, 1,944-point k-mesh for the density of states): 11 s on 4 vCPUs (AMD EPYC).", "r²SCAN+SOC single point with density of states (5 atoms, 243 k-points, 1,944-point k-mesh for the density of states): 36 s on 16 vCPUs (AMD EPYC).", "Together these used 3.7 vCPU-hours."]}}